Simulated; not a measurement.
{"fragment": "SiH2CH3", "formula": "SiCH5", "covered_by": "Cl*, 14 in the cell, or 10.3 a nm²", "face": "C54-TiSi₂(111)", "about": "Part of a network of reactions for the thermal atomic layer deposition of TiSi2 on itself. The slab was cut from the crystal at rev-vdW-DF2's lattice (a = 4.805, b = 8.267, c = 8.541 Å), and is 6.9 Å thick, with its lowest 42% of atoms held and Si outermost. In rev-vdW-DF2 it had the lowest surface energy of 26 endings of 9 low-index faces that aren't polar, each in its smallest cell, at chemical potentials midway between those of the film's equilibria with its two neighbouring solids. In rev-vdW-DF2's tests of this slab with Cl, CO and an adatom, a finer k-mesh than the energies' moved an energy of adsorption by up to 0.01 eV (1.1%), a wider cell (where the site was the same) by 0.006 eV (0.5%), and more held layers by 0.04 eV (3.5%), where the percentages are of those energies' mean size. The film is taken to be this form of the crystal, though it may grow in another, or be amorphous.", "method": "Plane-wave PAW DFT in our DFT code. rev-vdW-DF2 made the structures and vibrations, from starts that learned potentials proposed, and r²SCAN+rVV10, optB88-vdW and RPBE are single points on those structures. optB88-vdW is close kin to rev-vdW-DF2, so their agreement shows little. RPBE has no dispersion, so it binds large fragments too weakly, to the slab and to each other. A star marks what is adsorbed. Energies are electronic, with no zero-point energy unless they say so. PET-MAD ran with D3 dispersion. The slab is Ti24Si48, with its lowest 30 atoms held, in a cell of 1.36 nm² by 25 Å, with a dipole correction. Its k-mesh is 2×2 shifted for structures and 3×3 for energies, which are extrapolated from a Gaussian smearing of 0.2 eV. Each energy had a search for lower electronic states. rev-vdW-DF2's also tested for a magnet, and the other methods have spin only where it found one. In a bond or a structure the slab's atoms are marked (s) and the layer's (l), and z is from the slab's highest atom under the layer alone. Atoms count as bonded within 1.22 times the sum of their covalent radii plus 0.1 Å, and hollows of different stacking aren't told apart. Wavenumbers are with the slab held still, so by the reduced mass the stretch of a bond to one of its atoms is too low, by up to about half where that atom is much the lighter. The layer is held still too, so the stretch of a heavy atom's bond to one of its light atoms can be several times too low. The layer's copies are spectators, and whatever the equation names is added to them. Every structure has that same count, which stay whole on the slab but are arranged anew, and its energy is taken against the layer alone, as its own search arranged it, which needn't be the lowest way. What is added can squeeze the spectators into the rest of a small cell, which can cost more than on a wide face at this coverage. Only a metal atom that is added, bare or in a complex, may bond to spectators, and not if one of its ligands is their like. Any other bond to one counts as another species, and so as another step. Whether such a layer would form, or last at a process's temperature, isn't tested here.", "the_layer_alone_in_rev-vdW-DF2": {"copies_by_their_bonds": {"Cl to 1 Si and 1 Ti": 6, "Cl to 1 Si": 6, "Cl to 1 Si and 2 Ti": 2}, "it_rebuilds_the_face": "It moves atoms of the slab by up to about 1.6 Å."}, "known_errors": ["Against 9 binding energies of H, O and small molecules on Ru, Rh and Ir, derived from measurements, the mean absolute error was 0.33 eV (29% of the mean size) in rev-vdW-DF2, 0.49 (43%) in r²SCAN+rVV10, 0.33 (29%) in optB88-vdW and 0.29 (25%) in RPBE. In rev-vdW-DF2, all of them were too strong. RPBE's error is mostly that of NH₃ and two alkanes, which it binds too weakly or not at all. In rev-vdW-DF2, 7 differences between them of over 0.2 eV (0.61 on average) were 25% off, and 100% had the right sign. So rev-vdW-DF2 missed our pass mark (0.2 eV and 25%, with differences under 50% off and 85% right in sign). Trends between faces are barely tested. No measured case had a halogen, a precursor or a large ligand, or was on Mo or a compound.", "That check is of clean faces. Among spectators only two values were checked, water's binding among O on Ru and CO's barrier to burning among O on Rh (with 0.44 of a layer, against the measured 0.5), and the mean absolute error was 0.18 eV (20% of the mean size) in rev-vdW-DF2, 0.33 (37%) in r²SCAN+rVV10, 0.18 (21%) in optB88-vdW and 0.27 (30%) in RPBE. These are too few for a pass.", "A lower arrangement may exist. A fragment that is no step's reactant has seldom had such a start.", "Of 161 random states and tops on covered faces, a search twice as long from another seed found one lower by over 0.1 eV for 29 (18%), by 1.12 eV at most, and only a higher one for 25. It found one for 1 of the 2 that had none.", "In 14 random cases with no spin in the narrower cells, VASP's r²SCAN+rVV10 gave the saddles' heights over their two ends within 0.008 eV of this program's on average (1.0% of their mean size), and 0.04 eV at worst."], "search": "The learned potential PET-MAD relaxed 124 starts, and then 64 changes to the lowest. Some were set aside, as one of the slab's atoms left its site (26 starts); a spectator rose out of contact with the slab (26 starts); it bonded to a spectator (9 starts); it broke up (1 start). Another learned potential relaxed the lowest again. DFT relaxed 5 of the proposed structures.", "reaction": "CH4(g) + SiH4(g) → SiH2CH3* + 1.5 H2(g)", "its_energy_eV": {"covered": {"rev-vdW-DF2": 0.08, "r²SCAN+rVV10": -0.02, "optB88-vdW": 0.22, "RPBE": 1.42, "range": "1.44 eV, 331% of their mean size (0.24 eV without RPBE)", "signs": "too near zero to tell"}, "clean": {"rev-vdW-DF2": -0.29, "r²SCAN+rVV10": -0.3, "optB88-vdW": -0.25, "RPBE": 0.34}}, "rise_from_the_clean_face_eV": {"rev-vdW-DF2": 0.37, "r²SCAN+rVV10": 0.28, "optB88-vdW": 0.46, "RPBE": 1.08, "range": "0.80 eV, 146% of their mean size (0.18 eV without RPBE)", "signs": "agree"}, "in_rev-vdW-DF2": {"bonded": "Si to 2 Si and 1 Ti; H to 1 Ti; H to 1 Si", "bonded_on_the_clean_face": "Si to 1 Si and 1 Ti; H to 1 Ti", "bonds_to_the_slab_Å": {"Si5–Si(s)": [2.48, 2.49], "Si5–Ti(s)": [2.52], "H6–Ti(s)": [1.85], "H7–Si(s)": [1.76]}, "own_bonds_Å": {"C1–H2": 1.1, "C1–H3": 1.1, "C1–H4": 1.1, "C1–Si5": 1.87, "Si5–H6": 1.65, "Si5–H7": 1.61}, "bader_charge_e": -0.15, "bader_charges_e": {"C1": -0.72, "H2": 0.06, "H3": 0.06, "H4": 0.06, "Si5": 1.65, "H6": -0.57, "H7": -0.69}, "work_function_eV": {"the_layer_alone": 5.61, "with_it": 5.23}, "wavenumbers_cm-1": "88 159 199 209 269 274 604 680 686 743 782 1089 1118 1221 1380 1392 1409 1499 2963 3050 3068", "to_the_nearest_spectators_Å": ["H6–Cl(l) 2.62", "H7–Cl(l) 2.85", "Si5–Cl(l) 2.88"], "structure_Å": "C1 0.00 0.00 2.40; H2 0.35 -0.94 2.85; H3 0.69 0.81 2.68; H4 -1.01 0.23 2.76; Si5 -0.02 -0.15 0.54; H6 -0.77 -1.52 0.00; H7 -1.05 1.04 0.19; Ti(s) 0.16 -1.47 -1.60; Si(s) -1.03 0.76 -1.55; Si(s) 2.27 -0.47 -0.37; Cl(l) -0.80 -3.57 1.62; Cl(l) -3.78 1.83 0.47; Cl(l) 1.25 2.36 -0.08"}, "notes_on_the_results": {"doubts": ["SiH2CH3*, with the layer, moves an atom of the slab by about 2.0 Å, so it doesn't simply lie on the face as that was cut."]}, "run_times": ["a search for a fragment's layers with the learned potential PET-MAD (96 atoms): 2,036 s on 16 vCPUs (AMD EPYC).", "anneals by molecular dynamics, and relaxations with a learned potential, and not DFT (86 atoms): 77 s on one shared H100.", "relaxations with a learned potential, and not DFT, 2 runs (86 to 93 atoms): 2 to 3 s each on one shared H100.", "rev-vdW-DF2 relaxation of a slab in our DFT code, 10 runs (86 to 93 atoms): 66 to 290 s each on 16 vCPUs (AMD EPYC, Intel Xeon).", "rev-vdW-DF2 single point on a slab in our DFT code, with a search for lower electronic states, 7 runs (86 to 93 atoms): 26 to 343 s each on 16 vCPUs (AMD EPYC, Intel Xeon).", "a search for a fragment's poses with the learned potential PET-MAD (79 atoms): 230 s on 16 vCPUs (AMD EPYC).", "a search for a fragment's poses among spectators with the learned potential PET-MAD (93 atoms): 1,209 s on 16 vCPUs (Intel Xeon).", "r²SCAN+rVV10 single point on a slab in our DFT code, with a search for lower electronic states, 3 runs (86 to 93 atoms): 114 to 292 s each on 16 vCPUs (AMD EPYC, Intel Xeon).", "optB88-vdW single point on a slab in our DFT code, with a search for lower electronic states, 3 runs (86 to 93 atoms): 48 to 93 s each on 16 vCPUs (AMD EPYC, Intel Xeon).", "RPBE single point on a slab in our DFT code, with a search for lower electronic states, 3 runs (86 to 93 atoms): 28 to 85 s each on 16 vCPUs (AMD EPYC, Intel Xeon).", "rev-vdW-DF2 force constants of an adsorbate by finite differences in our DFT code, 2 runs (93 atoms): 355 to 493 s each on 16 vCPUs (AMD EPYC, Intel Xeon)."]}